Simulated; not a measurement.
{"formula": "DyVO4", "space_group": "I4_1/amd", "property": "the elastic constants, and the bulk, shear and Young's moduli", "method": {"name": "small strains, starting from the crystal as relaxed in revTPSS", "program": "VASP 6.6.1", "run_in": "revTPSS", "as_run": ["VASP strained the relaxed crystal, in revTPSS."], "in_general": "The cell is strained slightly along each independent direction, its atoms are relaxed, and the elastic constants are read from the stresses, in the ground state's own method and magnetic order. The moduli are Hill's means for a dense polycrystal at 0 K. They say how a perfect crystal gives at first, and nothing of when it yields or breaks. Our DFT code, VASP or ABINIT gives the forces and stresses, and our own scripts fit the constants to them. Outside our DFT code they also relax the atoms, and they correct VASP's stress for its cutoff.", "caveats": ["Our PAW files hold the 4f electrons of Dy in the core, as those of a trivalent ion, so its 4f moments and levels are left out unless a method treats that shell by name."]}, "notes": ["VASP strained the relaxed crystal, in revTPSS."], "caution": "Some of these results are doubtful; see the notes after them.", "values": {"bulk_modulus_in_GPa": 135, "shear_modulus_in_GPa": 50, "Young's_modulus_in_GPa": 134}, "structure": {"origin_choice": 2, "cell": {"a": 7.154, "c": 6.276}, "sites": [["Dy", "4a", 0, 0.75, 0.125], ["V", "4b", 0, 0.25, 0.375], ["O", "16h", 0, 0.0655, 0.2001]], "relaxed_in": "revTPSS", "starting_structure": "a measured one from the Crystallography Open Database"}, "notes_on_the_results": {"notes": ["Elastic constants in GPa (atoms relaxed under strains of about 1%, x along a and y in the plane of a and b): C₁₁ = 243, C₁₂ = 47.7, C₁₃ = 84.5, C₃₃ = 314, C₄₄ = 45.6, C₆₆ = 16.4.", "A polycrystal, by Hill's mean: bulk modulus 135 GPa, shear modulus 50.0 GPa, Young's modulus 134 GPa, Poisson's ratio 0.33. The crystal is so anisotropic that the mean is only a rough guide, since Reuss's and Voigt's bounds put the shear modulus between 39.7 and 60.3 GPa."]}, "run_times": {"this_calculation": ["The learned potential PET-OMat, finite-difference Hessian to precondition DFT's relaxation, 4 runs (12 atoms): 7 to 8 s each on 4 vCPUs (AMD EPYC), summing to 31 s.", "VASP, revTPSS relaxation in a fixed cell for the elastic constants, 4 runs (12 atoms, 5×5×5 k-mesh): from 2.9 min (3 steps) to 12 min (7 steps) on 16 vCPUs, summing to 28 min.", "Together these used 7.5 vCPU-hours."]}}